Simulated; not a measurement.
{"formula": "Si3N4", "space_group": "P6_3/m", "property": "barrier to an ion's migration", "of": {"ion": "N", "charge": -3, "mechanism": "vacancy", "path": "the easiest"}, "method": {"name": "r²SCAN in a supercell, on paths from nudged elastic bands in the learned potential PET-OMat", "program": "The DFT code, with UPET 0.3.1 and ASE 3.30 for the paths", "known_error": "Ions with a charge of over 2, whose supercells err more, weren't tested against measurements, but plain r²SCAN missed 15 measured barriers of other vacancies by 0.12 eV on average."}, "notes": ["Within one search, any second potential only recalculates the energies, with no atom moved, and its figures aren't given here.", "The remaining notes are on the crystal's structure and ground state.", "The gap in r²SCAN is typically 20 to 30% too narrow, by our tests."], "structure": {"cell": {"a": 7.606, "c": 2.906}, "sites": [["Si", "6h", 0.1754, 0.406, 0.25], ["N", "2c", "1/3", "2/3", 0.25], ["N", "6h", 0.3303, 0.2991, 0.25]], "relaxed_in": "r²SCAN", "starting_structure": "a measured one from the Crystallography Open Database"}, "values": {"barrier_eV": null}, "ground_state": {"method": "r²SCAN", "program": "dft", "energy_above_hull_meV_per_atom": 0, "magnetic_order": "none"}, "notes_on_the_results": {"notes": ["No barrier is given, since with the charge of N as a simple ion, the vacancy's supercell has no gap left, so either that isn't its charge or the supercell is too small.", "The search ran in the learned potential PET-OMat, in a supercell of 84 atoms that repeats every 9.6 Å, with the crystal's lattice held. The vacancy is made by removing N³⁻, against a uniform background charge. N has covalent bonds here, so a real vacancy may take a lower charge.", "As the potential relaxes it, without DFT, the vacancy is lowest at N1. It is 0.40 eV higher at N2. In r²SCAN, with the potential's correction for the cell's size, N1 is the lowest, and N2 is 0.49 eV higher.", "Energies are counted from the vacancy's lowest form, and the potential's values, with the same correction for the cell's size, are in brackets. Those come from structures that the potential relaxed and DFT didn't. The vacancy's hop calculated in r²SCAN is one from N2 to N2, of 2.91 Å along c, with its saddle at 3.80 eV (3.72).", "The potential's own energies, on structures that it relaxed and DFT didn't, give 3.72 eV. Taken as they stand, DFT's give a path along c at 3.80 eV, which includes +0.02 eV for the cell's size, from structures that the potential relaxed and DFT didn't. That figure fails a check, so it may be far off, and doesn't count as a value."]}, "run_times": {"this_property": ["The learned potential PET-MAD, relaxations and nudged elastic bands for a vacancy's hops (83 atoms, at least 5 paths, minima and saddles relaxed again with 167 atoms): 10 min on 16 vCPUs (AMD EPYC).", "The learned potential PET-OMat, relaxations and nudged elastic bands for a vacancy's hops (83 atoms, at least 6 paths, minima and saddles relaxed again with 167 atoms): 6.5 min on 16 vCPUs (AMD EPYC).", "The learned potential PET-OMat, finite-difference Hessian to precondition DFT's steps, 3 runs (83 atoms): 66 to 67 s each on 4 vCPUs (AMD EPYC), summing to 3.3 min.", "r²SCAN single point, 10 runs (83 atoms, 1 k-point, charged cell): 33 to 41 s each on 4 vCPUs (Intel Xeon), summing to 6.1 min.", "Together these used 5.0 vCPU-hours."]}}